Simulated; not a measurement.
{"formula": "SrTa2O6", "space_group": "Pnma", "property": "relaxed structure and ground state", "method": {"name": "r²SCAN+rVV10", "program": "dft", "spin_orbit_shift_from": {"band gap": "r²SCAN+rVV10+SOC", "formation energy": "r²SCAN+rVV10+SOC"}, "in_general": "The crystal is relaxed with density functional theory in a plane-wave PAW code, using r²SCAN+rVV10, with spin. That is r²SCAN, a meta-GGA functional, with the nonlocal rVV10 term for dispersion forces. DFT starts from a learned potential's guess (PET-MAD or PET-OMat) where that lies near the starting structure, and from the starting structure too where the guess goes far. A few collinear magnetic orders are tried wherever a moment survives, and the relaxation keeps the starting symmetry unless such an order lowers it. All this is at 0 K, for perfectly ordered crystals, without zero-point energy, spin–orbit coupling or a Hubbard U."}, "structure": {"cell": {"a": 11.001, "b": 7.615, "c": 5.603}, "sites": [["Sr", "4c", 0.0391, 0.25, 0.0382], ["Ta", "8d", 0.1427, 0.5043, 0.5365], ["O", "4c", 0.1468, 0.25, 0.4679], ["O", "4c", 0.3703, 0.25, 0.1417], ["O", "8d", 0.0246, 0.5347, 0.2816], ["O", "8d", 0.2125, 0.0504, 0.8613]], "relaxed_in": "r²SCAN+rVV10", "starting_structure": "a measured one from the Crystallography Open Database", "before_relaxation": {"space_group": "Pnma", "cell": {"a": 11.013, "b": 7.632, "c": 5.621}, "sites": [["Sr", "4c", 0.0387, 0.25, 0.0377], ["Ta", "8d", 0.1426, 0.5042, 0.5362], ["O", "4c", 0.143, 0.25, 0.469], ["O", "4c", 0.371, 0.25, 0.141], ["O", "8d", 0.025, 0.533, 0.28], ["O", "8d", 0.215, 0.049, 0.859]]}}, "values": {"volume_Å3_per_atom": 13.04, "density_g_per_cm3": 7.72, "formation_energy_eV_per_atom": -3.34, "cohesive_energy_eV_per_atom": 7.31, "band_gap_eV": 3.87, "least_direct_gap_eV": 3.87, "formation_energy_with_spin_orbit_eV_per_atom": -3.337, "band_gap_with_spin_orbit_eV": 3.84, "magnetic_order": "none"}, "measured": ["Measured at an unlisted temperature: a = 11.013 Å, b = 7.632 Å and c = 5.621 Å (Zhurnal Neorganicheskoi Khimii 38, 1071, 1993; COD 1534928). The relaxed volume is 0.7% smaller. In the measured cell, the relaxed fractional coordinates put every atom within 0.05 Å of its measured place."], "notes_on_the_results": {"notes": ["Relaxed SrTa₂O₆: space group Pnma, 36 atoms in the primitive cell, 13.04 Å³ per atom, 7.72 g/cm³", "Neighbours: Sr has 8 O at 2.53 to 2.68 Å [1 more O at 3.41 Å]. Ta has 6 O at 1.90 to 2.13 Å [TaO₆ octahedron, uneven bonds, angles 78 to 101°]. O1 has 2 Ta at 1.97 Å (157° apart) and 1 Sr at 2.68 Å. O2 has 2 Ta at 1.97 Å (144° apart) and 1 Sr at 2.58 Å. O3 has 2 Ta at 1.94 and 2.13 Å (102° apart) and 2 Sr at 2.53 and 2.57 Å. O4 has 2 Ta at 1.90 and 2.02 Å (138° apart) and 1 Sr at 2.63 Å. The shortest Ta–Ta distance is 3.17 Å, Sr–Ta 3.58 Å and Sr–Sr 3.93 Å.", "Formation energy: −3.340 eV per atom, from fcc Sr (space group Fm-3m, ferromagnetic in r²SCAN+rVV10, unlike the real metal; the moments lower it by about 8 meV per atom), bcc Ta (space group Im-3m) and O₂ molecules.", "Magnetism: no moments survive from a start with parallel spins.", "Band gap (r²SCAN+rVV10): 3.87 eV, direct, at Γ.", "Band gap in r²SCAN+rVV10, with spin–orbit coupling: 3.84 eV, against 3.87 eV without it. With it the gap is direct, or nearly so.", "In r²SCAN+rVV10 the coupling raises the formation energy by 0.003 eV per atom, to −3.337."]}, "run_times": {"this_calculation": ["The learned potential PET-MAD, first guess at the structure, which DFT may not use (36 atoms): 10 s on 4 vCPUs (AMD EPYC).", "r²SCAN+rVV10 single point, 2 runs (36 atoms): 11 s (90 k-points) and 15 s (24 k-points, spin-polarised) on 16 vCPUs.", "r²SCAN+rVV10 single point (36 atoms, 18 k-points): 18 s on 4 vCPUs (AMD EPYC).", "r²SCAN+rVV10 relaxation (36 atoms, 24 k-points, 6 steps): 12 s on 16 vCPUs (AMD EPYC).", "r²SCAN+rVV10 single point with band energies, 2 runs (36 atoms, 24 k-points): 15 s (bands at 58 k-points) and 21 s (bands at 4 k-points) on 16 vCPUs.", "r²SCAN+rVV10+SOC single point with band energies (36 atoms, 18 k-points, bands at 12 k-points): 19 s on 16 vCPUs (AMD EPYC).", "Together these used 27 vCPU-minutes."]}}